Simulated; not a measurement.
{"formula": "LiTaO3", "space_group": "P-1", "property": "lattice thermal conductivity", "of": {"temperature_K": 300}, "method": {"name": "the phonons' Boltzmann equation with three-phonon, four-phonon and isotope scattering, and wave-like tunnelling between branches, on forces from r²SCAN", "program": "The DFT code, phono3py 4.13 and FourPhonon 1.3, with our own scripts for the force constants", "known_error": "In our test of r²SCAN near 300 K on 44 crystals that are bonded in three dimensions, it lay typically 13% above single crystals' measured values and 50% above polycrystals', and one in ten was off by a factor of 2."}, "notes": ["The crystal is taken as perfectly ordered, and any mixing of its elements on one kind of site, as in a solid solution, would usually lower the conductivity, and greatly if their masses differ widely.", "The conductivity is a mean over directions, for the perfect lattice as it is at 0 K, whether or not that survives to this temperature.", "The force constants were fitted to the forces in 142 randomly displaced supercells, with Born charges found by perturbation theory with r²SCAN.", "The strongest bonds set the cubic forces' share, which says little of a loosely held atom.", "The carriers' medians are weighted by the heat that each mode carries, and that of the free path needn't be the product of the other two. These medians follow whichever modes still carry the heat, so more scattering can raise them.", "The carriers' speed along a direction is only its part that way, and the figures that name no direction are of the mean.", "Branches are counted from the lowest at each wavevector.", "The phonons' mesh has 891 wavevectors, and a listed mode's share of the heat is that of all its equivalent wavevectors together. The modes nearest Γ also stand for the longer waves that the mesh misses, so their shares, and those of the lowest frequencies, depend on the mesh.", "Tunnelling between branches is in the conductivity, and is left out of the shares of the heat and of the medians.", "Wavevectors q are in the reciprocal axes of the conventional cell.", "The values leave out spin–orbit coupling.", "The remaining notes are on the crystal's structure and ground state.", "In a wide-gap oxide of Ti, V, Nb, Ta, Mo or W, the gap in r²SCAN is typically 0 to 15% below the measured edge of absorption, by our tests."], "values": {"conductivity_W_per_m_K": 5.6, "conductivity_by_axis_W_per_m_K": {"a": 5.9, "b": 3.4, "c": 7.4}, "principal_conductivities_W_per_m_K": [3.2, 5.9, 7.7], "isotopically_pure_conductivity_W_per_m_K": 5.6, "conductivity_in_100_nm_grains_W_per_m_K": 3.9, "conductivity_by_axis_within_one_100_nm_grain_W_per_m_K": {"a": 4.3, "b": 2.5, "c": 4.9}, "frequency_below_which_heat_is_carried_in_100_nm_grains_cm-1": {"50%": 69, "90%": 209}, "percent_of_heat_by_the_lowest_three_branches_in_100_nm_grains": 67, "lattice_thermal_diffusivity_mm2_per_s": 2.2, "isochoric_heat_capacity_MJ_per_m3_K": 2.51, "heat_carriers": {"median_free_path_nm": 27, "median_speed_km_per_s": 3.0, "median_lifetime_ps": 9.2, "percent_of_heat_capacity_that_carries_half_the_heat": 1.1}, "heat_carriers_along_the_best_direction": {"median_speed_km_per_s": 2.6, "median_lifetime_ps": 11, "percent_of_heat_capacity_that_carries_half_the_heat": 0.47}, "heat_carriers_along_the_worst_direction": {"median_speed_km_per_s": 2.1, "median_lifetime_ps": 9.5, "percent_of_heat_capacity_that_carries_half_the_heat": 0.43}, "frequency_below_which_heat_is_carried_cm-1": {"50%": 56, "90%": 153}, "percent_of_heat_by_frequency_cm-1": {"0 to 50": 44, "50 to 100": 33, "100 to 150": 13, "150 to 200": 3, "200 to 250": 2, "250 to 300": 1, "over 300": 4}, "percent_of_heat_by_branch": {"1": 21, "2": 33, "3": 22, "4": 14, "5": 1, "6": 1, "7 to 30": 7}, "modes_that_carry_the_most_heat": [{"branch": 2, "at": "q = (1/11, 0, 1/9)", "equivalent_wavevectors": 2, "frequency_cm-1": 26, "speed_km_per_s": 3.2, "lifetime_ps": 160, "percent_of_heat": 4.2}, {"branch": 3, "at": "q = (0, 0, 1/9)", "equivalent_wavevectors": 2, "frequency_cm-1": 47, "speed_km_per_s": 6.0, "lifetime_ps": 30, "percent_of_heat": 2.8}, {"branch": 2, "at": "q = (1/11, 0, 0)", "equivalent_wavevectors": 2, "frequency_cm-1": 18, "speed_km_per_s": 3.4, "lifetime_ps": 93, "percent_of_heat": 2.5}, {"branch": 3, "at": "q = (1/11, 0, 0)", "equivalent_wavevectors": 2, "frequency_cm-1": 35, "speed_km_per_s": 5.4, "lifetime_ps": 29, "percent_of_heat": 2.0}, {"branch": 3, "at": "q = (0, 1/9, 1/9)", "equivalent_wavevectors": 2, "frequency_cm-1": 45, "speed_km_per_s": 5.8, "lifetime_ps": 20, "percent_of_heat": 1.6}, {"branch": 1, "at": "q = (0, 1/9, 0)", "equivalent_wavevectors": 2, "frequency_cm-1": 11, "speed_km_per_s": 2.0, "lifetime_ps": 140, "percent_of_heat": 1.6}, {"branch": 3, "at": "q = (1/11, −1/9, 0)", "equivalent_wavevectors": 2, "frequency_cm-1": 39, "speed_km_per_s": 5.1, "lifetime_ps": 26, "percent_of_heat": 1.4}, {"branch": 2, "at": "q = (1/11, 1/9, 0)", "equivalent_wavevectors": 2, "frequency_cm-1": 32, "speed_km_per_s": 3.3, "lifetime_ps": 54, "percent_of_heat": 1.4}], "heat_capacity_weighted_anharmonic_linewidth_percent_of_frequency": 3.9, "cubic_forces_at_classical_thermal_displacements_percent_of_harmonic": 14, "four_phonon_percent_of_heat_carrying_phonons_scattering": 7, "tunnelling_percent_of_conductivity": 6}, "measured": ["Measured on LiTaO3 (R3c): thermal conductivity 4.2 W/(m K) (single crystal).", "Measured on LiTaO3 (R3c): thermal conductivity 4.04 W/(m K) (single crystal, manufacturer's value).", "Measured on LiTaO3 (R3c): thermal conductivity 4.4 W/(m K) (298 K)."], "structure": {"cell": {"a": 5.082, "b": 5.159, "c": 5.316, "alpha": 77.25, "beta": 64.97, "gamma": 79.41}, "sites": [["Li", "2i", 0.2043, 0.4563, 0.1637], ["Ta", "2i", 0.3287, 0.0209, 0.8138], ["O", "2i", 0.0268, 0.7714, 0.9433], ["O", "2i", 0.3308, 0.1974, 0.4553], ["O", "2i", 0.4552, 0.7588, 0.1064]], "relaxed_in": "r²SCAN", "starting_structure": "a calculated one from the Alexandria database"}, "ground_state": {"method": "r²SCAN", "program": "dft", "energy_above_hull_meV_per_atom": 63, "magnetic_order": "none"}, "notes_on_the_results": {"notes": ["The direction of the lowest principal value lies 7° from the normal to a and c.", "The conductivity would be 8% higher without four-phonon scattering, and 1% lower in the relaxation-time approximation.", "Our own correction for the longest sound waves, which phono3py's mesh samples poorly, gives 12% of the conductivity.", "The grains' walls are taken to scatter every phonon. The conductivity in grains includes 0.35 W/(m K) of tunnelling, which was calculated again with the walls' scattering added to the modes' widths. The values by axis within one grain include tunnelling.", "Tunnelling isn't calculated again for the mean values without four-phonon scattering and with one isotope of each element, but is held at 0.35 W/(m K).", "By the fitted force constants, the lowest optical mode at Γ is 90 cm⁻¹, moving the atoms mostly along b, with 96% of its kinetic energy on Ta; and the lowest mode of the waves that double the cell, at q = (0, 1/2, 0), is 35 cm⁻¹, with 81% of its kinetic energy on Ta and 19% on O. Under 40 cm⁻¹ the fit can be off by tens of cm⁻¹, and can hide a weak instability. A mode can be low because its atoms are heavy, so these shares needn't show which atom is held most loosely.", "A separate calculation of its harmonic spectrum, by frozen waves, found no imaginary mode at its own wavevectors.", "The remaining notes are on the crystal's structure and ground state.", "The crystal lies 63 meV per atom above another structure of this formula, a measured one (COD 2101846) in space group R3c."]}, "run_times": {"this_property": ["Drawing of randomly displaced supercells: 2 s on 4 vCPUs (AMD EPYC).", "r²SCAN single point, 20 runs (50 atoms): from 8 s (9 k-points) to 12 s (12 k-points) on 16 vCPUs (AMD EPYC), summing to 3.4 min.", "r²SCAN single point, 126 runs: from 9 s (30 atoms, 9 k-points) to 30 s (50 atoms, 2×2×2 k-mesh) on 4 vCPUs (AMD EPYC), summing to 36 min.", "r²SCAN DFPT permittivity and Born charges with their ground state (10 atoms, 80 k-points, further k-points of its own for the field's response): 10 s on 16 vCPUs (AMD EPYC).", "phono3py and FourPhonon, phonon Boltzmann transport with three-phonon scattering and randomly sampled four-phonon processes, after a fit of force constants to given forces (10 atoms, 891 three-phonon q-points): 8.4 min on 16 vCPUs (AMD EPYC).", "Together these used 5.6 vCPU-hours."]}}